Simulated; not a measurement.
{"formula": "Na3PaGe2S6", "space_group": "C2/m", "property": "effective masses", "method": {"name": "r²SCAN without spin–orbit coupling or phonons, as the bare bands' conductivity masses, averaged over each edge's carriers at 300 K", "program": "The DFT code and BoltzTraP2 26.3.1"}, "notes": ["A carrier's mass is the harmonic mean over directions.", "The distance to the next band is the least at one k-point, among the states within 0.1 eV of the edge.", "A density-of-states mass gives the effective density of states at 300 K, and can lie under the conductivity mass where a band isn't parabolic.", "Values are capped at 50 mₑ. A heavier mass is only rough, and the interpolation's noise can make it far too light.", "In reality an actinide's 5f bands are much changed by spin–orbit coupling and by correlation, which are left out, so the figures for any edge that is made of them are only a rough guide.", "Coordinates of k are in the reciprocal axes of the conventional cell.", "The remaining notes are on the crystal's structure and ground state.", "Few compounds of Pa have been made, so a missing competing phase is likelier than usual.", "The gap in r²SCAN is typically 20 to 30% too narrow, by our tests.", "With spin–orbit coupling a gap in r²SCAN is usually too narrow, so it needn't be nearer the real one than the gap without."], "caution": "Some of these results are doubtful; see the notes after them.", "values": {"electron_mass_mₑ": 47, "electron_masses_by_direction_mₑ": {"at 17° from a": 35, "along b": 41, "at 17° from the normal to the ab plane": "over 50"}, "electron_density_of_states_mass_mₑ": 16, "effective_density_of_conduction_states_at_300_K_per_cm3": 1.6e+21, "conduction_bottom_at": "zone-boundary point k = (0, 1, 0.5)", "distance_to_the_next_conduction_band_eV": 0.06, "hole_mass_mₑ": 0.92, "hole_masses_by_direction_mₑ": {"along a": 0.59, "along b": 0.68, "normal to the ab plane": 11}, "hole_density_of_states_mass_mₑ": 3.2, "effective_density_of_valence_states_at_300_K_per_cm3": 1.4e+20, "valence_top_at": "near k = (0.05, 0, 0.24)", "distance_to_the_next_valence_band_eV": 0.45}, "structure": {"cell": {"a": 6.861, "b": 11.884, "c": 6.871, "beta": 109.41}, "sites": [["Na", "2a", 0, 0, 0], ["Na", "4g", 0, 0.3274, 0], ["Pa", "2d", 0, 0.5, 0.5], ["Ge", "4h", 0, 0.1645, 0.5], ["S", "4i", 0.2483, 0, 0.7218], ["S", "8j", 0.237, 0.3381, 0.7229]], "relaxed_in": "r²SCAN", "starting_structure": "a calculated one from the Alexandria database"}, "ground_state": {"method": "r²SCAN", "program": "dft", "energy_above_hull_meV_per_atom": 47, "magnetic_order": "none"}, "notes_on_the_results": {"notes": ["Electrons, whose edge lies at the zone-boundary point k = (0, 1, 0.5): 35.1 mₑ at 17° from a, 40.8 along b and 88 at 17° from the normal to the ab plane, with a harmonic mean of 46.6. Their density-of-states mass, with all bands and valleys, is 16.3 mₑ. At the edge's own wavevector, the next band lies 0.13 eV higher. Among the states within 0.1 eV of the edge, that vertical distance falls to about 0.06 eV."], "on_the_method": {"known_error": "We have no test on bands as narrow as its electrons', whose masses depend strongly on the functional, and whose real carriers often hop as small polarons."}}, "run_times": {"this_property": ["r²SCAN single point with band energies, 5 runs (12 atoms, 32 k-points): from 8 s (bands at 68 k-points) to 16 s (bands at 320 k-points) on 16 vCPUs (AMD EPYC), summing to 62 s.", "r²SCAN single point with band energies (12 atoms, 32 k-points, bands at 1 k-point): 8 s on 4 vCPUs (Intel Xeon).", "BoltzTraP2, band interpolation and Boltzmann transport (12 atoms, 6 bands, 575 irreducible k-points): 7 s on 4 vCPUs (Intel Xeon).", "Together these used 18 vCPU-minutes."]}}